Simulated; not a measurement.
{"formula": "Cr3PdN", "space_group": "P-4m2", "property": "vacancy", "of": {"defect": "N vacancy", "charge": 0}, "method": {"name": "r²SCAN supercell, relaxed in a fixed cell", "program": "dft", "known_error": "In 25 pure metals the vacancy's energy was 0.3 eV from the measured one on average and up to 1.1 eV off; no alloy or metallic compound was checked, and of magnetic compounds only two oxides, whose O vacancies were 0.3 and 0.9 eV too high."}, "notes": ["It is in an antiferromagnetic supercell of 80 atoms that repeats every 11.2 Å.", "In the compound the chemical potential of N is at most its element's, and wherever it is lower, the vacancy costs less by as much.", "The remaining notes are on the crystal's structure and ground state.", "A non-collinear magnetic order, of which none was calculated, may be lower.", "r²SCAN can give a metal moments that are too large, or that the real one lacks, and can choose the wrong order.", "r²SCAN's large moments on Cr made several metals' volumes over 5% too large in our tests.", "r²SCAN puts the magnetic metals Cr, Fe and Co too low in energy beside many of their compounds, so this crystal's energy above the hull may be too high."], "structure": {"cell": {"a": 3.943, "c": 4.037}, "sites": [["Cr", "1a", 0, 0, 0], ["Cr", "2g", 0, 0.5, 0.4733], ["Pd", "1b", 0.5, 0.5, 0], ["N", "1d", 0, 0, 0.5]], "relaxed_in": "r²SCAN", "starting_structure": "a calculated one from the Materials Project"}, "values": {"formation_energy_with_its_atom_put_in_its_element_eV": 2.61, "the_same_with_no_atom_moved_eV": 2.86, "element_as": "N₂ molecules", "change_of_net_moment_muB": 0.0}, "ground_state": {"method": "r²SCAN", "program": "dft", "energy_above_hull_meV_per_atom": 24, "magnetic_order": "antiferromagnetic"}, "notes_on_the_results": {"notes": ["Relaxing moves the nearest atoms: 6 Cr by 0.07 Å inwards on average.", "A learned potential (PET-OMat) gave DFT its first guess, and found no other low minimum by pushing the atoms around this vacancy.", "The remaining notes are on the crystal's structure and ground state.", "The crystal's relaxation began in space group Pm-3m with 5 atoms in the primitive cell, and didn't keep that symmetry."]}, "run_times": {"this_property": ["The learned potential PET-OMat, relaxations of a supercell with a vacancy (79 atoms, 1 defect position): 93 s on 16 vCPUs (AMD EPYC).", "r²SCAN relaxation in a fixed cell, 2 runs (16 k-points, spin-polarised): 1.8 min (80 atoms, 5 steps) and 2.1 min (79 atoms, 7 steps) on 16 vCPUs (AMD EPYC).", "r²SCAN single point, 3 runs (spin-polarised): from 15 s (10 atoms, 1,152 k-points) to 4.8 min (79 atoms, 144 k-points) on 16 vCPUs (AMD EPYC), summing to 6.1 min.", "r²SCAN single point (10 atoms, 128 k-points, spin-polarised): 17 s on 4 vCPUs (AMD EPYC).", "Together these used 3.1 vCPU-hours.", "Its runs, timed or not, include those on the perfect crystal, but not any shared ones behind its element's energy."]}}